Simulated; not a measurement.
{"formula": "ScPd5S", "space_group": "P4/mmm", "property": "optical response and colour of a metal", "method": {"name": "r²SCAN", "program": "dft", "known_error": "In our tests on 21 metals, its reflectance near 633 nm missed the measured one by 4 percentage points in the median, but by 19 to 28 in copper, TiN and AuAl₂, and in an earlier test by 38 in VN."}, "notes": ["The spectrum is that of independent particles, without local fields or spin–orbit coupling. The free electrons' damping isn't calculated, but taken as 0.1 eV. The transitions between bands are smeared by 0.1 eV, and their lifetimes, which would smooth peaks and dips, are left out.", "A reflectance is a flat surface's at normal incidence, and the colour is that of its mirror reflection in daylight. They and ε are means over polarisations. The film is free-standing and has that mean ε, and the sunlight is AM1.5G. The sphere is far smaller than the wavelength, and a value for a range is a mean over photon energy.", "The lowest plasmon is taken as the first energy at which ε₁ rises through zero with an ε₂ under 2, or under 5 if that zero is sharp. The strongest peak of energy loss can lie far higher. Over 8 eV ε₁ often grazes zero, so the plasmon can be many eV wide, and another zero could have counted. Its energy hasn't been tested against measurement."], "structure": {"cell": {"a": 3.989, "c": 6.898}, "sites": [["Sc", "1a", 0, 0, 0], ["Pd", "1c", 0.5, 0.5, 0], ["Pd", "4i", 0, 0.5, 0.2862], ["S", "1d", 0.5, 0.5, 0.5]], "relaxed_in": "r²SCAN", "starting_structure": "a calculated one, made by putting other elements into a structure from the Materials Project or the Crystallography Open Database and relaxing it with the learned potential PET-OMat"}, "values": {"unscreened_plasma_energy_of_free_electrons_eV": 2.84, "least_unscreened_plasma_energy_over_polarisations_eV": 2.65, "polarisation_of_plasmon_and_onset": "along c", "lowest_plasmon_eV": 11.82, "interband_onset_eV": null, "reflectance_percent": {"450 nm": 48, "550 nm": 54, "633 nm": 58, "650 nm": 58}, "permittivity_at_633_nm": {"ε1": -1.1, "ε2": 25}, "interband_ε2": {"0.5 eV": 31, "0.75 eV": 17, "1 eV": 16, "1.25 eV": 31, "1.5 eV": 43, "2 eV": 25, "3 eV": 14, "5 eV": 8.2}, "plasmonic_quality_−ε1/ε2_at_633_nm": 0.04, "colour_CIELAB": {"L*": 78, "a*": 4, "b*": 6, "C*": 7}, "sunlight_absorbed_by_an_opaque_piece_percent": 45, "daylight_through_a_10_nm_film_percent": 25, "width_of_hyperbolic_range_eV": 0.0, "absorption_of_a_small_sphere_in_water_um2_per_um3": {"400 to 700 nm": 15, "700 to 1350 nm": 3.0}, "mean_interband_ε2_from_800_to_2500_nm": 26}, "ground_state": {"method": "r²SCAN", "program": "dft", "energy_above_hull_meV_per_atom": 71, "magnetic_order": "none"}, "notes_on_the_results": {"notes": ["The free electrons' plasma energy is 2.84 eV (2.7 across c and 3.2 along c). The plasmon is given for light polarised along c, where the crystal conducts best. That polarisation's ε₁ first rises through zero at 0.71 eV, but with an ε₂ of 16 that is too damped to count as a plasmon. The lowest zero that is sharp, or has little loss, is the plasmon at 11.82 eV.", "Up to 8 eV, the mean ε₂ of the transitions between bands has a local peak of 44 at 1.5 eV. For light polarised along c, the ε₂ of the transitions between bands is already over 1 at 0.3 eV, the lowest energy that is looked at, so no onset is given. A clear window, in which it stays under 1 just above the plasmon, is looked for only where the plasmon lies under 5 eV.", "At 633 nm, depending on the polarisation, it reflects 59% across c and 55% along c, a contrast of 4 points.", "The absorption of a small sphere of it in water has no strong, clear peak between 0.5 and 5 eV, but rises to 63 μm² per μm³ by 5 eV. The sphere's plasmon needs ε₁ near −3.5 and a small ε₂.", "From 3.46 eV to 4.06 eV, ε₁ is negative for one polarisation and positive for another, and that is the widest of several such stretches. But to count as hyperbolic it has to be larger in size than ε₂ in both, and no such range is 0.05 eV wide. Within that stretch it comes nearest at 3.94 eV, where ε is 2.3 + 14i across c and −1.7 + 10i along c."]}, "run_times": {"this_property": ["r²SCAN single point with independent-particle optics (7 atoms, 512 k-points, 118 bands, k·p interpolation between the k-points): 86 s on 4 vCPUs (AMD EPYC)."]}}